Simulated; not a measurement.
{"formula": "CsSrHgI5", "space_group": "C2/c", "property": "relaxed structure and formation energy", "method": {"name": "r²SCAN+rVV10", "program": "our DFT code"}, "notes": ["A learned potential took the relaxation's first steps, and DFT finished it. No distortion of lower symmetry was looked for, except any that an order of spins or orbitals brings, so the crystal may be unstable against one.", "The values with spin–orbit coupling rest on a further run, with no atom moved. All the others leave it out. In our tests on six compounds, our DFT code and VASP differed by 0.01 eV per atom on average in the coupling's effect on the formation energy.", "The hull is built from a list of measured and predicted phases of these elements, in the same method. Most of those were relaxed by a learned potential and then loosely by DFT, which in a few left the potential's cell as it was.", "A label such as I1 counts that element's sites, in the structure's order.", "The formation energy is relative to bcc Cs, fcc Sr (ferromagnetic in r²SCAN+rVV10, unlike the real metal; the moments lower that metal by about 8 meV per Sr atom), solid Hg and solid I₂.", "Our list of phases has no other structure of this formula, so none was compared.", "The gap of a halide in r²SCAN+rVV10 is typically 25 to 35% too narrow, by our tests.", "With spin–orbit coupling a gap in r²SCAN+rVV10 is usually too narrow, so it needn't be nearer the real one than the gap without."], "values": {"formation_energy_eV_per_atom": -1.273, "energy_above_hull_meV_per_atom": 52, "cohesive_energy_eV_per_atom": 2.61, "band_gap_eV": 2.37, "gap_is_direct": true, "least_direct_gap_eV": 2.37, "density_g_per_cm3": 4.57, "volume_Å3_per_atom": 47.92, "magnetic_order": "none", "formation_energy_with_spin_orbit_eV_per_atom": -1.262, "band_gap_with_spin_orbit_eV": 2.12, "least_direct_gap_with_spin_orbit_eV": 2.12, "dimensions_of_bonding": 3, "is_polar": false, "nearest_neighbours_Å": {"Hg–I": 2.81, "Sr–I": 3.13, "Cs–I": 3.72}, "neighbours": {"Cs": "9 I (5 at 3.72 to 3.83 and 4 at 4.32 to 4.51 Å) and 1 Hg at 4.48 Å", "Sr": "6 I (2 at 3.13, 2 at 3.32 and 2 at 3.34 Å) [SrI₆ octahedron, angles 80 to 100°]", "Hg": "4 I (2 at 2.81 and 2 at 2.86 Å) [HgI₄ tetrahedron, angles 97 to 120°]", "I1": "2 Sr at 3.13 Å (130° apart) and 1 Cs at 3.72 Å", "I2": "1 Hg at 2.81 Å, 1 Sr at 3.32 Å and 2 Cs at 3.77 and 4.32 Å", "I3": "1 Hg at 2.86 Å, 1 Sr at 3.34 Å and 2 Cs at 3.83 and 4.51 Å"}, "lowest_mixture_of_other_formulas": [{"formula": "CsSr2I5", "space_group": "P2_1/c", "share_of_atoms": 0.5, "formation_energy_eV_per_atom": -1.937, "structure_is_from": "the Materials Project"}, {"formula": "Cs2Hg3I8", "space_group": "Cm", "share_of_atoms": 0.406, "formation_energy_eV_per_atom": -0.801, "structure_is_from": "the Materials Project"}, {"formula": "HgI2", "space_group": "Cmc2_1", "share_of_atoms": 0.094, "formation_energy_eV_per_atom": -0.332, "structure_is_from": "the Materials Project"}], "energy_above_that_mixture_meV_per_atom": 52}, "structure": {"cell": {"a": 10.524, "b": 13.907, "c": 11.364, "beta": 112.77}, "sites": [["Cs", "4e", 0, 0.3622, 0.25], ["Sr", "4a", 0, 0, 0], ["Hg", "4e", 0, 0.6841, 0.25], ["I", "4e", 0, 0.0948, 0.25], ["I", "8f", 0.1277, 0.2148, 0.612], ["I", "8f", 0.1849, 0.4249, 0.9603]], "relaxed_in": "r²SCAN+rVV10", "before_relaxation": {"source": "a calculated one from the Alexandria database", "space_group": "C2/c", "cell": {"a": 10.912, "b": 14.351, "c": 11.802, "beta": 114.53}, "sites": [["Cs", "4e", 0, 0.3496, 0.25], ["Sr", "4a", 0, 0, 0], ["Hg", "4e", 0, 0.6838, 0.25], ["I", "4e", 0, 0.0853, 0.25], ["I", "8f", 0.1165, 0.2128, 0.6122], ["I", "8f", 0.1846, 0.4335, 0.9457]]}}, "notes_on_the_results": {"notes": ["Through its 6 I, Sr shares corners with 2 Sr (Sr–I–Sr 130°) and 4 Hg. Through its 4 I, Hg shares corners with 4 Sr. That count leaves out Cs.", "No moments survive from a start with parallel spins.", "The band gap is direct, at Γ."], "on_the_method": {"known_error": "On compounds with a large volume per atom in our tests, it missed measured formation enthalpies by 0.06 eV per atom and volumes by 1.7% on average. Its competing phases and elements may have used any of our builds. Put on one zero, their energies agreed within 0.13 meV per atom in nine of ten, but about one magnetic run in fifty ended in another state."}}, "run_times": {"relaxation_and_ground_state": ["The learned potential PET-MAD, first guess at the structure, which DFT may not use (16 atoms): 11 s on 4 vCPUs (AMD EPYC).", "Our DFT code, r²SCAN+rVV10 single point (16 atoms, 16 k-points, spin-polarised): 9 s on 16 vCPUs (AMD EPYC).", "Our DFT code, r²SCAN+rVV10 single point (16 atoms, 12 k-points): 15 s on 4 vCPUs (AMD EPYC).", "Our DFT code, r²SCAN+rVV10 relaxation, 2 runs (16 atoms): 13 s (63 k-points, 2 steps) and 14 s (16 k-points, 7 steps) on 16 vCPUs (AMD EPYC).", "Our DFT code, r²SCAN+rVV10 single point with band energies (16 atoms, 16 k-points, bands at 56 k-points): 15 s on 16 vCPUs (AMD EPYC).", "Our DFT code, r²SCAN+rVV10 single point with band energies (16 atoms, 16 k-points, bands at 5 k-points): 15 s on 4 vCPUs (AMD EPYC).", "Our DFT code, r²SCAN+rVV10+SOC single point with band energies, 2 runs (16 atoms, 12 k-points): 19 s (bands at 12 k-points) and 20 s (with a search for the band edges over many further k-points) on 16 vCPUs (AMD EPYC).", "Together these used 27 vCPU-minutes."]}}